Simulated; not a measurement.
{"formula": "CaPb4Se5", "space_group": "I4/mmm", "property": "effective masses", "method": {"name": "r²SCAN+rVV10 without spin–orbit coupling or phonons, as the bare bands' conductivity masses, averaged over each edge's carriers at 300 K", "program": "The DFT code and BoltzTraP2 26.3.1", "known_error": "In our tests on two lead chalcogenides, of whose gaps spin–orbit coupling takes much, masses without it were about four times the measured ones or more."}, "notes": ["A carrier's mass is the harmonic mean over directions.", "The distance to the next band is the least at one k-point, among the states within 0.1 eV of the edge.", "Coordinates of k are in the reciprocal axes of the conventional cell.", "The remaining notes are on the crystal's structure and ground state.", "The ground state's two gaps alone don't show whether spin–orbit coupling has inverted the bands.", "Without spin–orbit coupling, the gap in r²SCAN+rVV10 of a compound of Pb, Bi or Po can be far wider than the real one, as it is in PbTe and Bi₂Te₃.", "With spin–orbit coupling a gap in r²SCAN+rVV10 is usually too narrow, unless the bands are inverted, so it needn't be nearer the real one than the gap without."], "caution": "Some of these results are doubtful; see the notes after them.", "values": {"electron_mass_mₑ": 0.21, "electron_masses_by_direction_mₑ": {"in the ab plane": 0.17, "along c": 0.42}, "electron_density_of_states_mass_mₑ": 0.57, "effective_density_of_conduction_states_at_300_K_per_cm3": 1.1e+19, "conduction_bottom_at": "zone-boundary point k = (0.5, 0, 0.5)", "distance_to_the_next_conduction_band_eV": 0.01, "hole_mass_mₑ": 0.23, "hole_masses_by_direction_mₑ": {"in the ab plane": 0.16, "along c": 1.1}, "hole_density_of_states_mass_mₑ": 0.64, "effective_density_of_valence_states_at_300_K_per_cm3": 1.3e+19, "valence_top_at": "near k = (0.47, 0, 0)", "distance_to_the_next_valence_band_eV": 0.03}, "structure": {"cell": {"a": 4.316, "c": 30.54}, "sites": [["Ca", "2a", 0, 0, 0], ["Pb", "4e", 0, 0, 0.1997], ["Pb", "4e", 0, 0, 0.4011], ["Se", "2b", 0, 0, 0.5], ["Se", "4e", 0, 0, 0.097], ["Se", "4e", 0, 0, 0.2995]], "relaxed_in": "r²SCAN+rVV10", "starting_structure": "a calculated one from the Alexandria database"}, "ground_state": {"method": "r²SCAN+rVV10", "program": "dft", "energy_above_hull_meV_per_atom": 9, "magnetic_order": "none"}, "notes_on_the_results": {"notes": ["Spin–orbit coupling, which is left out, takes much of HSE06's gap, so the real masses may be far from these, and even several times lighter."]}, "run_times": {"this_property": ["r²SCAN+rVV10 single point with band energies, 2 runs (10 atoms, 49 k-points): 13 s (bands at 1 k-point) and 24 s (bands at 30 k-points) on 4 vCPUs (Intel Xeon).", "r²SCAN+rVV10 single point with band energies, 5 runs (10 atoms, 49 k-points): from 7 s (bands at 105 k-points) to 54 s (bands at 320 k-points) on 16 vCPUs, summing to 2.0 min.", "BoltzTraP2, band interpolation and Boltzmann transport (10 atoms, 7 bands, 611 irreducible k-points): 14 s on 4 vCPUs (AMD EPYC).", "Together these used 35 vCPU-minutes."]}}